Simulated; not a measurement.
{"film": "W", "face": "W(110)", "precursor": "WOF4", "co_reactants": ["HI", "H2"], "about": "A calculated cycle of thermal atomic layer deposition (ALD), in growth on one face of the film itself, so it says nothing of nucleation on another material. Its values are calculated, and use a measurement only where they say so. The precursor and the process may never have been tried, and volatility wasn't calculated. * marks an adsorbed species, (g) a gas and (s) a solid. Formulas show which atoms are joined, and no multiple bonds.", "caveat": "In rev-vdW-DF2's tests of this slab with Cl, CO and an adatom, a finer k-mesh than the energies' moved an energy of adsorption by up to 0.04 eV (2.1%), a wider cell (where the site was the same) by 0.010 eV (0.5%), and more held layers by 0.02 eV (0.8%), where the percentages are of those energies' mean size.", "series": ["Thermal ALD on W(110) with HI and then H2, in which the metal's precursor changes", "Thermal ALD on W(110) from WOF4, in which the co-reactant changes", "Thermal ALD from WOF4 and HI and then H2, in which the film or its face changes"], "conditions": "WOF4 at 10 Pa for 2 s, then HI at 100 Pa for 10 s, then H2 at 100 Pa for 10 s, each followed by 5 s in vacuum.", "method": {"slab": "The slab was cut from the crystal at rev-vdW-DF2's lattice (a = 3.172 Å), and is 6.7 Å thick, with its lowest 50% of atoms held.", "dft": "Plane-wave PAW DFT in our DFT code. Each adsorbed fragment and each step was calculated alone on a slab about 11 to 14 Å wide. Learned potentials proposed poses and paths, and rev-vdW-DF2 gave the structures and the adsorbates' harmonic vibrations. r²SCAN+rVV10, optB88-vdW and RPBE are single points on those. optB88-vdW is close kin to rev-vdW-DF2, so their agreement shows little. RPBE has no dispersion, and can leave a molecule unbound on those structures, which acts as a false barrier to its landing, so its kinetics means little for bulky precursors.", "network": "The steps were listed by rule: the loss of each ligand, the scissions of small fragments, chosen transfers of H and of ligands, and the ways to volatile products. A step outside that list may be faster. A metal complex or silane that any of our cycles doses is taken only in the pose in which it lands, even where a step makes it on the face. Some have a form that is lower by 0.2 to about 2 eV, so such a step can be far too slow.", "rates": "Harmonic transition-state theory, on the adsorbates' own modes less a saddle's lowest, with those under 50 cm⁻¹ raised to that, and ideal gases with their full entropy. There's no tunnelling, and equivalent paths count once. Diffusion and a molecule's landing in its adsorbed state are assumed to have no barrier. An atom joins or leaves a solid, with no barrier, as a bare adatom. On a flat face a lone one usually lies well above the solid, so the last ligand may leave more easily at a real step or island. A metal atom can also do so with one of the face's O, as at a kink, and in a further run with one halogen. Either can give etching, which may or may not be real. Where DFT's layers of a compound film's own elements, or of Al or Zn, gather into islands, atoms also pass straight between those and the solids, which can speed etching as well as growth, though a step's values are a lone adatom's. Other atoms first have to leave theirs.", "simulation": "Our own mean-field rate equations, with 15 sites a nm² and nothing fitted to measurements, ran from the clean face for up to 100 cycles. Residues can go on building up for thousands, so even a growth that isn't marked as still changing may later fall, or stop. By-products never return, one with a metal, Si or B but no C or H leaves no faster than its vapour pressure in that functional allows (where it isn't also a reactant, and the calculated solids and 100 Pa of O2 can make it up; RPBE's is often many powers of ten above the others', and can give false etching), and the face keeps its structure. In a cycle, residues stay on top and block the face, and a solid that their chemical potentials favour is only noted. The precursor was also run by itself, on the steps that all its cycles on this face share, and once more with its metal's carbides, nitrides, oxides and phosphides free to grow and one atomic layer of the film within reach. Any carbon of its own can also become graphite, with no barrier, in a third such run, and in no other. In those three its own O, and its N except on a nitride, are crowded as its other fragments are. No other solid has a surface of its own, so the model can miss the growth of an oxide that ends a real window. The cycles ended sooner only where they repeated exactly, or were very slow to integrate. Any others are marked as still changing if their deposit varied by over 5% plus 0.005 atoms a nm² in the last 30, unless they swing. A swing's mean can depend on the time steps. Bare foreign adatoms that are under 1e-20 a site name no solid, unless the face also holds islands of them, or bare carbon chains. A gas whose solids weren't calculated is assumed to have another halide's vapour pressure: WI3 takes WCl3's, WI4 takes WCl4's, WOI4 takes WOCl4's and WO2I2 takes WO2Cl2's. In rev-vdW-DF2 at 300 °C, 37 pairs of one metal's like chlorides, bromides and iodides, of which at least one was under 100 Pa, differed by a mean 0.8 powers of ten (6% of the free energy of vaporisation), and Mo's and Rh's fluorides by up to 4.", "crowding": "A fragment's binding weakens as in DFT's layers of it, or of one with the same two or more atoms other than H, and steeply beyond the densest, which a small cell can make too sharp for a large ligand. Any other, and NH3, is raised by the layer's spreading pressure times its van der Waals footprint, and if it's volatile by at most its binding. Any attraction in DFT's layers is left out, unless single atoms gather into islands. A gas with a calculated vapour pressure counts as volatile above 1e-4 Pa, a sharp switch that can itself start or stop the growth. Only this cycle's own layers lend their curves, so another cycle on this face may crowd the same fragment differently. A molecule that may lie on top of the layer takes almost no room, so one that evaporates slowly can pile up past a layer. A metal complex's saddle is raised as its reactants are, and any other by the mean of its two sides. There are no hydrogen bonds between unlike species, so NH3 and H2O are hindered too much. In 5678 of our rev-vdW-DF2 calculations of a fragment or a saddle in a layer of another, made after this rule was chosen, the mean rise was 0.52 eV, and 0.80 eV by this rule, whose mean error was 0.50 eV (77% of the rises' mean size). 40% of those layers were of O, CO, Cl or F, and 75% on pure metals. A full layer can jam, since a step's products need their whole size in it, which can give a false lack of growth. Growth can be very sensitive to those sizes: making one residue 7% smaller cut one cycle's a hundredfold, and giving fragments that differ only in H their own sizes, in place of one, moved some onsets by over 200 K, in several functionals alike. The model also assumes that H crowds only H, that bare metal atoms crowd only each other, that a co-reactant's own O, N, halogen, Si, B, Al or Zn species crowd only each other (but for O beside a halide or oxide precursor), and that all the rest crowd each other. In DFT's layers those groups do crowd each other. The assumption stands in for a real layer's defects and for reactions on top of it, so the groups' amounts can add up to more than a real face holds. One further run has a single group."}, "checks_against_measurements": ["This model missed our pass mark against published processes (70% of each outcome right, and temperatures within 50 K, better than guessing their median and 75% in order). So did an earlier version, whose cases guided its changes. It ran at its own doses, on flat faces, and is fitted to no case, but wasn't built blind to any. Growth counted, self-limited or not, at any temperature that the paper tried, unless one foreign solid stayed favoured. The figures are rev-vdW-DF2's. Its new cases are too few for a pass. Of 6 processes that grew the metal, it grew it in 3, but all of those are just old cases with one more dose. In 6 that grew an oxide or a nitride, it grew no metal, but nothing else either. For 7 precursors, its temperatures of decomposition were a mean 219 K from the published ones (42% of the absolute temperature; +162 K with its sign), or 120 K (23%; +40 K) if their carbon can become graphite, against 85 K for guessing their median. Many of the published ones are only upper bounds, and one is disputed. On the old cases, which are no test of the changes, it grew the metal in 19 of the 24 that did (RPBE in 4, and rev-vdW-DF2 in 2 if every adsorbate crowds every other), and wrongly in 3 of the 11 that didn't. It was off by 78 K (16%; +58 K) in 18 lowest reported temperatures of growth, against 47 K for guessing, and by 267 K (50%; +255 K) in 8 of decomposition, or 126 K (24%; +37 K) with graphite, against 86 K. Temperatures outside 50 to 650 °C count as those ends, and without graphite 9 of the 15 precursors didn't decompose below 650 °C. Most of the processes that grew the metal burn the ligands of Ru, Rh or Ir, and none confirms the model's growth from a chloride, or of a silicide or an aluminide.", "The model also missed our pass mark on published processes for Co, Cu, Ni, Pt, W and four nitrides, with no silicide or aluminide among them. They were listed beforehand, but the model was then changed after runs on closely related cycles, and a few weren't calculated. In rev-vdW-DF2 it grew the metal in 13 of 15 that did (7 if every adsorbate crowds every other, and 4 in RPBE), though two of those were only a Cu precursor's own decomposition. The count stayed at 13 until more of nitrogen's steps were added, which made it 14, but that came after these results had been seen, so the gain is no test. It grew the metal in just 2 of 12 more that had been set aside as poorer tests. It grew a conducting nitride in 2 of 10 that did, and only from 450 °C. Of 28 that gave an oxide, another nitride or nothing, it wrongly grew the conductor in 11 (4 with that crowding), and nothing in 14. With O₂ or O₃ as the only co-reactant, all 12 processes of Co, Cu, Ni and W really gave oxides, but it gave the metal in 7. It was off by a mean 122 K (23% of the absolute temperature; +89 K with its sign) in 11 lowest reported temperatures of growth, most of all on the nitrides, against 79 K for guessing their median. In 11 temperatures of decomposition, many only bounds and none on Cu or Ni, it was off by 264 K (51%; +264 K), or 135 K (26%; +84 K) with graphite, against 66 K. Those figures count as 650 °C the 2 that didn't grow below that, and the 7 that didn't decompose (1 with graphite).", "Against the tabulated enthalpies of 26 whole reactions of 12 precursors (halides, carbonyls and RuO₄), for each molecule of precursor, the mean absolute error was 1.57 eV (47% of the mean size) in rev-vdW-DF2, 1.59 (47%) in r²SCAN+rVV10, 1.94 (57%) in optB88-vdW and 1.76 (52%) in RPBE. Every one was too far uphill in every method, so the methods' spread doesn't show this error. VASP repeated three of them in all but RPBE, and was a further 0.05 to 0.36 eV uphill (2% to 13% of the error). In rev-vdW-DF2, 93 differences between them of over 0.3 eV (5.1 on average) were 15% off, and 95% had the right sign. So rev-vdW-DF2 missed our pass mark (0.5 eV and 15%). For 3 that burn two precursors' ligands, the mean absolute error was 5.53 eV (8.9% of the mean size) in rev-vdW-DF2, 4.46 (7.1%) in r²SCAN+rVV10, 5.67 (9.1%) in optB88-vdW and 4.88 (7.8%) in RPBE. So rev-vdW-DF2 missed our pass mark (the same).", "Against 15 barriers of small molecules on Ru, Rh, Ir and NiAl, derived from measurements (three are those of functionals that match molecular beams, one of them RPBE), the mean absolute error was 0.41 eV (46% of the mean size) in rev-vdW-DF2, 0.50 (55%) in r²SCAN+rVV10, 0.35 (39%) in optB88-vdW and 0.16 (18%) in RPBE. On average rev-vdW-DF2 put the 7 from the gas 0.56 eV (77%) too low, the 5 splittings on the surface 0.29 eV (31%) too low and the 3 recombinations 0.28 eV (22%) too high. In rev-vdW-DF2, 29 differences between them of over 0.2 eV (0.87 on average) were 58% off, and 86% had the right sign. So rev-vdW-DF2 missed our pass mark (0.2 eV and 25%, with differences under 50% off and 85% right in sign). RPBE met it. Trends between faces are barely tested. No measured case had a halogen, a precursor or a large ligand, or was on Mo or a silicide.", "Against 9 binding energies of H, O and small molecules on Ru, Rh and Ir, derived from measurements, the mean absolute error was 0.33 eV (29% of the mean size) in rev-vdW-DF2, 0.49 (43%) in r²SCAN+rVV10, 0.33 (29%) in optB88-vdW and 0.29 (25%) in RPBE. In rev-vdW-DF2, all of them were too strong. RPBE's error is mostly that of NH₃ and two alkanes, which it binds too weakly or not at all. In rev-vdW-DF2, 7 differences between them of over 0.2 eV (0.61 on average) were 25% off, and 100% had the right sign. So rev-vdW-DF2 missed our pass mark (0.2 eV and 25%, with differences under 50% off and 85% right in sign). Trends between faces are barely tested. No measured case had a halogen, a precursor or a large ligand, or was on Mo or a compound."], "this_network": {"fragments": 40, "steps": {"with a saddle": 53, "with no saddle on their lowest proposed path": 5, "with an estimated top": 2, "dropped, since a fragment of theirs falls apart by itself": 2}, "layers": 5}, "how_steps_are_given": "Each functional's list is the reaction energy and the barrier (electronic, in eV), and log10 of the rate constant per second at 200, 300 and 400 °C. All are for the bare face, and count from reactants that lie apart, so crowding changes them. A rate is the constant times each reactant's coverage, and a landing's is for one site at its dose's pressure. The bonds and the prefactor are rev-vdW-DF2's, and the prefactor goes with the electronic barrier at 300 °C. The lists of fastest steps rank only scissions, chosen transfers and desorption, and not additions or most other reverse steps, which may be faster.", "cycle": {"simulation": "rev-vdW-DF2's at 400 °C", "outcome": "no growth of W", "route": "A closed route for one unit of film, which doesn't run at any useful rate. It's pieced together from the commonest steps in any of that simulation's cycles, with a preference for taking up a co-reactant and for ordinary by-products. On balance this route takes up no HI.", "net": {"reaction": "WOF4(g) + 3 H2(g) → W(s) + H2O(g) + 4 HF(g)", "electronic energy, and free energy at 200, 300 and 400 °C with each gas at 1 bar, in eV": {"rev-vdW-DF2": [2.08, 1.66, 1.48, 1.31], "r²SCAN+rVV10": [2.08, 1.66, 1.49, 1.32], "optB88-vdW": [2.51, 2.09, 1.92, 1.75], "RPBE": [2.08, 1.66, 1.48, 1.31]}, "agreement": "The functionals agree on the sign at 300 °C, where they differ by up to 0.44 eV, or 28% of its mean size.", "by_other_methods": {"about": "Enthalpy at 298 K, partly from measurement. The gases and the solid's free atoms are in each method, in Gaussians, with rev-vdW-DF2's vibrations. The atoms condense by their elements' measured enthalpies of sublimation (CRC Handbook, 2000), and a compound forms from its elements in rev-vdW-DF2. It has no spin–orbit coupling, whose lowering of a heavy atom would put deposition further downhill. No rate or simulation uses it. Against the tabulated enthalpies of 12 reductions of gaseous halides and oxides by H₂, the mean absolute error was 0.46 eV (20% of the mean size) in ωB97M-V, 0.55 (23%) in ωB97M(2) and 0.35 (15%) in CCSD(T). So ωB97M-V missed our pass mark (0.5 eV and 15%). On the 26 reactions by which the slabs' methods were checked, the mean absolute error was 0.72 eV (21% of the mean size) in ωB97M-V, 0.85 (25%) in ωB97M(2) and 0.32 (9.4%) in CCSD(T). On the 3 that burn ligands, the mean absolute error was 1.68 eV (2.7% of the mean size) in ωB97M-V, 1.68 (2.7%) in ωB97M(2) and 0.32 (2.1%) in CCSD(T) (on the 1 that gave a value). No scored case had Rh or Ir.", "enthalpy_at_25_°C_eV": {"CCSD(T)": 1.46, "ωB97M-V": 1.2, "ωB97M(2)": 1.86}}}, "doses": [{"dose": "WOF4", "sum": "WOF4(g) → W(s) + 4 F* + O*", "steps": [{"step": "WOF4(g) → WOF4*", "rev-vdW-DF2": [-2.87, 0.0, 3.7, 3.6, 3.6], "r²SCAN+rVV10": [-3.4, 0.0, 3.7, 3.6, 3.6], "optB88-vdW": [-2.9, 0.0, 3.7, 3.6, 3.6], "RPBE": [-1.44, 0.0, 3.7, 3.6, 3.6]}, {"step": "WOF4* → WOF3* + F*", "rev-vdW-DF2": [-0.76, 0.15, 11.4, 11.7, 11.9], "r²SCAN+rVV10": [-0.8, 0.19, 11.0, 11.4, 11.6], "optB88-vdW": [-0.76, 0.14, 11.5, 11.7, 11.9], "RPBE": [-0.79, 0.07, 12.3, 12.4, 12.5], "bonds_at_the_saddle": "W–F 2.90 Å", "log10_prefactor": 13.0}, {"step": "WOF3* → WOF2* + F*", "rev-vdW-DF2": [0.15, 0.78, 4.7, 6.2, 7.2], "r²SCAN+rVV10": [0.18, 0.82, 4.3, 5.8, 6.9], "optB88-vdW": [0.15, 0.77, 4.8, 6.2, 7.2], "RPBE": [0.14, 0.76, 5.0, 6.4, 7.4], "bonds_at_the_saddle": "W–F 2.53 Å", "log10_prefactor": 13.0}, {"step": "WOF2* → WF2* + O*", "rev-vdW-DF2": [-0.64, 0.33, 9.1, 9.7, 10.2], "r²SCAN+rVV10": [-0.76, 0.27, 9.8, 10.3, 10.6], "optB88-vdW": [-0.6, 0.35, 8.9, 9.5, 10.0], "RPBE": [-0.41, 0.48, 7.5, 8.4, 9.0], "bonds_at_the_saddle": "W–O 2.62 Å", "log10_prefactor": 12.6}, {"step": "WF2* → WF* + F*", "rev-vdW-DF2": [0.23, 0.71, 5.9, 7.2, 8.1], "r²SCAN+rVV10": [0.23, 0.79, 5.0, 6.5, 7.5], "optB88-vdW": [0.23, 0.71, 5.9, 7.2, 8.2], "RPBE": [0.08, 0.51, 8.1, 9.0, 9.7], "bonds_at_the_saddle": "W–F 2.59 Å", "log10_prefactor": 13.5}, {"step": "WF* → W* + F*", "rev-vdW-DF2": [0.62, 0.96, 2.4, 4.1, 5.4], "r²SCAN+rVV10": [0.65, 1.06, 1.3, 3.2, 4.6], "optB88-vdW": [0.61, 0.93, 2.6, 4.4, 5.6], "RPBE": [0.86, 1.13, 0.5, 2.6, 4.1], "bonds_at_the_saddle": "W–F 3.23 Å", "log10_prefactor": 12.5}, {"step": "W* → W(s)", "reaction_energy_eV": {"rev-vdW-DF2": -1.3, "r²SCAN+rVV10": -1.36, "optB88-vdW": -1.22, "RPBE": -1.2}}]}, {"dose": "HI", "sum": "4 HI(g) + 4 F* → 4 HF(g) + 4 I*", "steps": [{"step": "HI(g) → HI*", "times": "4", "rev-vdW-DF2": [-0.84, 0.0, 4.9, 4.8, 4.8], "r²SCAN+rVV10": [-0.99, 0.0, 4.9, 4.8, 4.8], "optB88-vdW": [-0.79, 0.0, 4.9, 4.8, 4.8], "RPBE": [-0.26, 0.0, 4.9, 4.8, 4.6]}, {"step": "HI* + O* → OH* + I*", "times": "4", "rev-vdW-DF2": [-1.11, 0.18, 11.1, 11.4, 11.6], "r²SCAN+rVV10": [-1.25, 0.2, 10.8, 11.1, 11.4], "optB88-vdW": [-1.1, 0.18, 11.0, 11.3, 11.5], "RPBE": [-1.05, 0.26, 10.2, 10.6, 10.9], "bonds_at_the_saddle": "I–H 1.77 Å, H–O 1.65 Å", "log10_prefactor": 12.9}, {"step": "OH* + F* → HF* + O*", "times": "4", "rev-vdW-DF2": [0.33, 0.34, 9.9, 10.4, 10.7], "r²SCAN+rVV10": [0.4, 0.4, 9.2, 9.8, 10.2], "optB88-vdW": [0.37, 0.37, 9.5, 10.1, 10.4], "RPBE": [0.15, 0.27, 10.6, 11.0, 11.2], "bonds_at_the_saddle": "F–H 1.10 Å, H–O 1.28 Å", "log10_prefactor": 13.4}, {"step": "HF* → HF(g)", "times": "4", "rev-vdW-DF2": [0.31, 0.31, 11.0, 11.5, 11.8], "r²SCAN+rVV10": [0.41, 0.41, 9.9, 10.6, 11.1], "optB88-vdW": [0.31, 0.31, 11.0, 11.5, 11.8], "RPBE": [0.04, 0.04, 13.0, 13.1, 13.1], "log10_prefactor": 14.2}]}, {"dose": "H2", "sum": "3 H2(g) + 4 I* + O* → H2O(g) + 4 HI(g)", "steps": [{"step": "H2(g) → H2*", "times": "3", "rev-vdW-DF2": [-0.43, 0.0, 5.8, 5.7, 5.7], "r²SCAN+rVV10": [-0.58, 0.0, 5.8, 5.7, 5.7], "optB88-vdW": [-0.37, 0.0, 5.8, 5.7, 5.7], "RPBE": [-0.25, 0.0, 5.8, 5.7, 5.7]}, {"step": "H2* → 2 H*", "rev-vdW-DF2": [-1.03, 0.04, 13.0, 13.1, 13.0], "r²SCAN+rVV10": [-1.21, 0.02, 13.0, 13.1, 13.1], "optB88-vdW": [-1.0, 0.06, 12.9, 12.9, 12.9], "RPBE": [-1.01, 0.05, 13.0, 13.0, 13.0], "bonds_at_the_saddle": "H–H 1.05 Å", "log10_prefactor": 13.4}, {"step": "H2* + O* → OH* + H*", "times": "2", "rev-vdW-DF2": [0.26, 1.04, 2.1, 3.9, 5.2], "r²SCAN+rVV10": [0.2, 1.09, 1.5, 3.5, 4.8], "optB88-vdW": [0.27, 1.05, 1.9, 3.8, 5.1], "RPBE": [0.28, 1.07, 1.7, 3.6, 4.9], "bonds_at_the_saddle": "H–H 1.17 Å, H–O 1.13 Å", "log10_prefactor": 13.0}, {"step": "2 OH* → H2O* + O*", "rev-vdW-DF2": [0.03, 0.4, 9.6, 10.2, 10.6], "r²SCAN+rVV10": [0.12, 0.45, 9.1, 9.7, 10.2], "optB88-vdW": [0.03, 0.43, 9.3, 10.0, 10.4], "RPBE": [-0.22, 0.36, 10.1, 10.6, 10.9], "bonds_at_the_saddle": "O–H 1.19 Å, H–O 1.23 Å", "log10_prefactor": 13.7}, {"step": "H2O* → H2O(g)", "rev-vdW-DF2": [0.72, 0.72, 8.2, 9.3, 10.1], "r²SCAN+rVV10": [0.86, 0.86, 6.7, 8.2, 9.1], "optB88-vdW": [0.72, 0.72, 8.2, 9.4, 10.1], "RPBE": [0.33, 0.33, 12.4, 12.8, 13.1], "log10_prefactor": 15.7}, {"step": "H* + I* → HI*", "times": "4", "rev-vdW-DF2": [2.4, 2.41, -12.1, -7.7, -4.6], "r²SCAN+rVV10": [2.66, 2.67, -14.9, -10.0, -6.5], "optB88-vdW": [2.37, 2.4, -12.0, -7.6, -4.4], "RPBE": [2.34, 2.39, -11.9, -7.5, -4.4], "bonds_at_the_saddle": "I–H 1.75 Å", "log10_prefactor": 13.5}, {"step": "HI* → HI(g)", "times": "4", "rev-vdW-DF2": [0.84, 0.84, 6.5, 8.0, 9.0], "r²SCAN+rVV10": [0.99, 0.99, 5.0, 6.7, 7.9], "optB88-vdW": [0.79, 0.79, 7.1, 8.4, 9.4], "RPBE": [0.26, 0.26, 12.8, 13.1, 13.1], "log10_prefactor": 15.4}]}]}, "competing_reactions": {"fastest_steps_of_each_reactant_and_ligand": {"WOF4*": [{"step": "WOF4* → WOF3* + F*", "values": "as above"}, {"step": "WOF4* → WF4* + O*", "rev-vdW-DF2": [-0.96, 0.14, 11.0, 11.2, 11.4], "r²SCAN+rVV10": [-1.1, 0.08, 11.6, 11.7, 11.8], "optB88-vdW": [-0.94, 0.15, 10.8, 11.1, 11.3], "RPBE": [-0.91, 0.2, 10.4, 10.7, 11.0], "bonds_at_the_saddle": "W–O 2.47 Å", "log10_prefactor": 12.5}, {"step": "WOF4* + H* → WOF3* + HF*", "note": "Its top is the highest of several saddles.", "rev-vdW-DF2": [0.85, -7.9, -4.2, -1.6], "r²SCAN+rVV10": [1.02, 2.15, -9.0, -5.0, -2.3], "optB88-vdW": [0.88, 2.11, -8.6, -4.7, -2.0], "RPBE": [0.65, 2.21, -9.6, -5.6, -2.8], "bonds_at_the_saddle": "W–F 2.18 Å, F–H 1.16 Å", "log10_prefactor": 13.8}, {"step": "WOF4* → WOF4(g)", "rev-vdW-DF2": [2.87, 2.87, -12.5, -7.3, -3.7], "r²SCAN+rVV10": [3.4, 3.4, -18.1, -12.0, -7.7], "optB88-vdW": [2.9, 2.9, -12.8, -7.6, -3.9], "RPBE": [1.44, 1.44, 2.7, 5.2, 7.0], "log10_prefactor": 17.9}], "HI*": [{"step": "HI* → H* + I*", "rev-vdW-DF2": [-2.4, 0.02, 12.6, 12.6, 12.6], "r²SCAN+rVV10": [-2.66, 0.01, 12.7, 12.7, 12.7], "optB88-vdW": [-2.37, 0.03, 12.5, 12.5, 12.6], "RPBE": [-2.34, 0.05, 12.3, 12.4, 12.4], "bonds_at_the_saddle": "I–H 1.75 Å", "log10_prefactor": 12.8}, {"step": "HI* + F* → HF* + I*", "rev-vdW-DF2": [-0.78, 0.09, 11.8, 11.9, 12.0], "r²SCAN+rVV10": [-0.85, 0.08, 11.8, 12.0, 12.1], "optB88-vdW": [-0.73, 0.09, 11.7, 11.9, 12.0], "RPBE": [-0.9, 0.14, 11.2, 11.5, 11.7], "bonds_at_the_saddle": "I–H 1.73 Å, H–F 1.53 Å", "log10_prefactor": 12.7}, {"step": "HI* + O* → OH* + I*", "values": "as above"}, {"step": "HI* → HI(g)", "values": "as above"}], "H2*": [{"step": "H2* → 2 H*", "values": "as above"}, {"step": "H2* → H2(g)", "rev-vdW-DF2": [0.43, 0.43, 10.3, 11.0, 11.5], "r²SCAN+rVV10": [0.58, 0.58, 8.8, 9.7, 10.4], "optB88-vdW": [0.37, 0.37, 11.0, 11.5, 11.9], "RPBE": [0.25, 0.25, 12.2, 12.6, 12.8], "log10_prefactor": 14.8}, {"step": "H2* + F* → HF* + H*", "rev-vdW-DF2": [0.59, 0.84, 3.8, 5.3, 6.3], "r²SCAN+rVV10": [0.6, 0.93, 2.7, 4.4, 5.6], "optB88-vdW": [0.65, 0.86, 3.5, 5.1, 6.2], "RPBE": [0.43, 0.77, 4.5, 5.9, 6.8], "bonds_at_the_saddle": "H–H 1.17 Å, H–F 1.08 Å", "log10_prefactor": 12.7}]}, "the_precursor_alone": {"about": "One dose and purge of the precursor on the clean face at 400 °C, in rev-vdW-DF2's simulation.", "gases_given_off_less_taken_up_per_nm2": {"WOF4(g)": -49, "WF6(g)": 26, "WO2F2(g)": 18, "WF5(g)": 0.071}, "left_on_each_nm2": {"O*": 13, "F*": 0.09}, "doubt": "For its gases to leave at 400 °C, the model's crowding has to weaken their binding: WO2F2's by at least 1.2 eV. On a real face they may stay, or react in another way.", "one_of_its_routes": "WOF4(g) → 1/2 WF6(g) + 1/2 WO2F2(g)", "steps": [{"step": "WOF4(g) → WOF4*", "values": "as above"}, {"step": "WOF4* → WF4* + O*", "times": "1/2", "values": "as above"}, {"step": "WOF4* → WOF3* + F*", "times": "1/2", "values": "as above"}, {"step": "WOF3* → WOF2* + F*", "times": "1/2", "values": "as above"}, {"step": "WF4* + F* → WF5*", "times": "1/2", "rev-vdW-DF2": [0.54, 0.82, 2.9, 4.5, 5.5], "r²SCAN+rVV10": [0.55, 0.82, 2.9, 4.5, 5.5], "optB88-vdW": [0.55, 0.83, 2.9, 4.4, 5.5], "RPBE": [0.55, 0.9, 2.1, 3.8, 5.0], "bonds_at_the_saddle": "W–F 2.09 Å", "log10_prefactor": 11.7}, {"step": "WF5* + F* → WF6*", "times": "1/2", "rev-vdW-DF2": [1.99, 1.99, -7.1, -3.3, -0.6], "r²SCAN+rVV10": [2.14, 2.14, -8.7, -4.6, -1.7], "optB88-vdW": [1.86, 1.86, -5.7, -2.1, 0.4], "RPBE": [1.49, 1.49, -2.4, 0.1, 1.9], "bonds_at_the_saddle": "W–F 2.18 Å", "log10_prefactor": 14.2}, {"step": "WF6* → WF6(g)", "times": "1/2", "rev-vdW-DF2": [1.14, 1.14, 3.7, 5.6, 7.0], "r²SCAN+rVV10": [1.62, 1.62, -1.5, 1.4, 3.4], "optB88-vdW": [1.32, 1.32, 1.8, 4.1, 5.7], "RPBE": [0.17, 0.17, 13.0, 13.1, 13.1], "log10_prefactor": 15.7}, {"step": "WOF2* + O* → WO2F2*", "times": "1/2", "rev-vdW-DF2": [0.53, 0.8, 4.1, 5.6, 6.6], "r²SCAN+rVV10": [0.55, 0.81, 4.0, 5.5, 6.5], "optB88-vdW": [0.56, 0.8, 4.1, 5.6, 6.6], "RPBE": [0.66, 0.78, 4.3, 5.8, 6.8], "bonds_at_the_saddle": "W–O 2.71 Å", "log10_prefactor": 12.6}, {"step": "WO2F2* → WO2F2(g)", "times": "1/2", "rev-vdW-DF2": [3.74, 3.74, -21.5, -14.7, -9.9], "r²SCAN+rVV10": [4.34, 4.34, -27.9, -20.0, -14.4], "optB88-vdW": [3.7, 3.7, -21.0, -14.3, -9.6], "RPBE": [2.24, 2.24, -5.5, -1.5, 1.3], "log10_prefactor": 18.2}]}, "by_thermodynamics": {"about": "Each reactant's most favourable overall reaction by itself or with the film, whatever its rate, among the calculated solids and this network's gases, by rev-vdW-DF2's free energy at 300 °C.", "WOF4": "none", "HI": {"reaction": "1/2 W(s) + HI(g) → 1/2 WI2(s) + 1/2 H2(g)", "electronic energy, and free energy at 200, 300 and 400 °C with each gas at 1 bar, in eV": {"rev-vdW-DF2": [-0.63, -0.16, -0.07, 0.02], "r²SCAN+rVV10": [-0.69, -0.21, -0.12, -0.03], "optB88-vdW": [-0.75, -0.27, -0.18, -0.09], "RPBE": [-0.26, 0.22, 0.31, 0.4]}, "agreement": "The functionals disagree on the sign at 300 °C, where they differ by up to 0.49 eV, or 288% of its mean size."}, "H2": "none"}, "decomposition_in_the_gas": {"method": "Single points in Gaussian bases in our DFT code, on PBE0-D3(BJ) structures, for the single steps that a search with the learned potential OrbMol-v2 found likeliest. Saddles have transition-state theory's rates, and bonds that break without one a ceiling, from rejoining at every collision. The rates are for 10 Pa of the vapour in 100 Pa of N2, and are forward ones alone, so less is lost where the products rejoin. Surfaces, chains and routes of several steps aren't counted, and can be far faster. Against 5 measured rates of silanes' and aluminium alkyls' eliminations at high pressure, the rates were off by a mean factor of 18.1 in ωB97M-V, 19.8 in PBE0-D3(BJ) and 86.0 in r²SCAN-D4. As free-energy barriers, in ωB97M-V, 8 differences between them of over 0.2 eV (0.68 on average) were 29% off, and 100% had the right sign. So ωB97M-V missed our pass mark (tenfold, with differences under 50% off and 85% right in sign). No transition metal's rate was checked, nor the slowing at low pressure. These rates aren't in the simulation.", "WOF4": {"fastest_at_400_°C": "WOF4 → WOF3 + F", "log10 of a ceiling on the calculated channels' forward rate per second at 200, 300 and 400 °C": {"ωB97M-V": [-39.7, -29.6, -22.5], "PBE0-D3(BJ)": [-39.5, -29.4, -22.4], "r²SCAN-D4": [-42.5, -31.9, -24.5], "ωB97M(2)": [-40.7, -30.4, -23.2], "CCSD(T)": [-40.8, -30.5, -23.3]}}, "HI": {"fastest_at_400_°C": "HI → H + I", "log10 of a ceiling on the calculated channels' forward rate per second at 200, 300 and 400 °C": {"ωB97M-V": [-24.1, -18.8, -15.0], "PBE0-D3(BJ)": [-24.3, -18.9, -15.1], "r²SCAN-D4": [-24.6, -19.2, -15.3], "ωB97M(2)": [-24.9, -19.4, -15.6], "CCSD(T)": [-25.1, -19.6, -15.7]}}, "H2": {"fastest_at_400_°C": "H2 → 2 H", "log10 of a ceiling on the calculated channels' forward rate per second at 200, 300 and 400 °C": {"ωB97M-V": [-39.8, -31.6, -25.8], "PBE0-D3(BJ)": [-38.0, -30.1, -24.5], "r²SCAN-D4": [-39.4, -31.3, -25.6], "ωB97M(2)": [-39.8, -31.6, -25.8], "CCSD(T)": [-40.2, -31.9, -26.1]}}}}, "simulated_growth": {"about": "Simulated every 25 °C. Growth is the metal's atoms a nm² in the last cycle, and counts from 0.15. It's unlimited, as in chemical vapour deposition, if it's over 30 or if a dose of the precursor by itself still deposits over a quarter as much after 200 to 1,900 s of it, on the shared steps, which lack any traps or routes that this cycle's add. That deposit may then still be changing, by tenfold or more. What one reactant deposits otherwise is named at about that share, and etching is a net loss of the metal. Such rates assume an endless supply of gas. Self-limited growth needn't be saturated, since the cycle may clear the residues that stop a reactant by itself. A window is where growth is self-limited, the metal's share of the deposit is within 9 at.% of the film's, the precursor doesn't go on depositing with its residues, and no foreign solid is named. One is named only if it's favoured at the end of every dose (in unlimited growth, of the precursor's), among the elements and the incomplete set of compounds, nearly all binary, that were calculated. The face also has to hold over one atom a nm² of each of its foreign elements, even if only in whole ligands, so a solid may be favoured within a window too. Of several, the one that gains most for each of its atoms is named, though another may be more stable. All four functionals put every checked deposition from a halide, a carbonyl or RuO4 too far uphill, by about half of its enthalpy's mean size, so a lack of growth, or etching, may be false even where they agree.", "doubt": "WO2F2 leaves as fast as its vapour pressure in the model allows at 200 to 250 °C in r²SCAN+rVV10; 175 to 200 °C in optB88-vdW. That rate is an upper bound, and the pressure can be several powers of ten off, so any etching, onset or end of growth there is unsure. Up to 400 °C the film is etched as WO2F2 in only some functionals (400 °C in RPBE), so that may be their error. Near or below the simulated amounts of O*, DFT's layers rebuild the face or react, so their saturation is unsure, and a real face may go on reacting.", "rev-vdW-DF2": {"outcomes": {"50 to 625 °C": "no growth of W", "650 °C": "etching"}, "°C": [100, 150, 200, 250, 300, 350, 400], "W in a cycle": [0, 0.0095, 0, 0, 0, 0.0068, 0.011], "W from the precursor alone": [0, 0.013, 0.026, 0, 0, 0, 0], "still_changing_in_the_last_cycle": "175 °C", "at_400_°C_where_the_cycles_give_no_growth": {"left_on_each_nm2": {"O*": 13, "I*": 6.8}}}, "r²SCAN+rVV10": {"outcomes": {"50 to 650 °C": "no growth of W"}, "°C": [100, 150, 200, 250, 300, 350, 400], "W in a cycle": [0, 0, 0, 0, 0, 0, 0], "W from the precursor alone": [0, 0, 0.024, 0.0093, 0, 0, 0], "at_400_°C_where_the_cycles_give_no_growth": {"left_on_each_nm2": {"O*": 14, "I*": 6.9}, "most_limiting_step": "WO2F* → WO2* + F*, in the dose and purge of WOF4. Its barrier on the bare face is 1.31 eV. Made ten times faster both ways, it raises the growth a few cycles later from 9e-05 to 0.00061, the most of 23 tried that pile up no residue. Over the last 20 of 200 more cycles the mean growth is 0.00061 with that haste, and 9e-05 without."}}, "optB88-vdW": {"outcomes": {"50 to 600 °C": "no growth of W", "625 to 650 °C": "etching"}, "°C": [100, 150, 200, 250, 300, 350, 400], "W in a cycle": [0, 0.013, 0, 0, 0, 0.0095, 0.014], "W from the precursor alone": [0, 0.0091, 0.025, 0, 0, 0, 0], "at_400_°C_where_the_cycles_give_no_growth": {"left_on_each_nm2": {"O*": 13, "I*": 6.8}}}, "RPBE": {"outcomes": {"50 to 375 °C": "no growth of W", "400 to 650 °C": "etching"}, "°C": [100, 150, 200, 250, 300, 350, 400], "W in a cycle": [0, 0, 0, 0.012, 0.048, 0.033, -0.22], "W from the precursor alone": [0, 0.025, 0.019, 0, 0, -0.017, -0.23], "at_375_°C_where_the_cycles_give_no_growth": {"left_on_each_nm2": {"O*": 9.6, "I*": 5.2}}}, "rev-vdW-DF2, if every adsorbate crowds every other": {"50 to 625 °C": "no growth of W", "650 °C": "etching"}, "rev-vdW-DF2, if a metal atom can join or leave the film with one halogen, as at a kink": {"50 to 575 °C": "no growth of W", "600 to 650 °C": "etching"}}, "one_simulated_cycle": {"about": "Cycle 20 of rev-vdW-DF2's simulation at 400 °C, on each nm². Only the largest amounts are given.", "doses": [{"dose": "WOF4", "gases_given_off_less_taken_up": {"WOF4(g)": -26, "WO2F2(g)": 13, "WF6(g)": 13, "WF5(g)": 0.028}, "left_after_its_purge": {"O*": 13, "I*": 6.8, "F*": 0.094}}, {"dose": "HI", "gases_given_off_less_taken_up": {"HI(g)": -180, "H2(g)": 88, "I2(g)": 88, "I(g)": 0.95, "HF(g)": 0.094}, "left_after_its_purge": {"O*": 13, "I*": 7.0}}, {"dose": "H2", "gases_given_off_less_taken_up": {"HI(g)": 0.2, "H2(g)": -0.1, "I(g)": 0.0053}, "left_after_its_purge": {"O*": 13, "I*": 6.8}}]}, "simulated_window_up_to_400_°C": {"rev-vdW-DF2": "none", "r²SCAN+rVV10": "none", "optB88-vdW": "none", "RPBE": "none", "agreement": "No functional has one.", "rev-vdW-DF2, if every adsorbate crowds every other": "none", "rev-vdW-DF2, if a metal atom can join or leave the film with one halogen, as at a kink": "none"}}